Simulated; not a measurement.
{"formula": "Na2PaPuTe4", "space_group": "P2/m", "property": "band gap", "method": {"name": "HSE06, without phonons or spin–orbit coupling", "program": "dft"}, "notes": ["HSE06 exaggerates a metal's splitting of the spins, and can make a half-metal of one that really has no such gap, or no moments.", "The calculation keeps the crystal's symmetry, so it could miss a gap that needs orbitals or charges to order, or atoms to pair.", "The remaining notes are on the crystal's structure and ground state.", "Few compounds of Pa have been made, so a missing competing phase is likelier than usual.", "A partly filled 5f shell has several states in r²SCAN, and a calculation can end in one that is up to 0.1 eV per atom above the lowest, with another gap and another ranking of the magnetic orders. In our tests, r²SCAN's volumes for metals with moments on uranium, plutonium or americium ran from 6% too small to 15% too large.", "DFT can miss strong correlation in the 5f bands of protactinium and plutonium, so the real states at the Fermi level may be quite different.", "r²SCAN+rVV10 can give a metal moments that are too large, or that the real one lacks, and can choose the wrong order."], "caution": "Some of these results are doubtful; see the notes after them.", "structure": {"cell": {"a": 7.773, "b": 4.458, "c": 7.883, "beta": 108.87}, "sites": [["Na", "1a", 0, 0, 0], ["Na", "1e", 0.5, 0.5, 0], ["Pa", "1f", 0, 0.5, 0.5], ["Pu", "1g", 0.5, 0, 0.5], ["Te", "2m", 0.2433, 0, 0.7419], ["Te", "2n", 0.2473, 0.5, 0.2575]], "relaxed_in": "r²SCAN+rVV10", "starting_structure": "a calculated one from the Alexandria database"}, "values": {"band_gap_eV": 0.0, "gap_of_one_spin_eV": 2.19}, "ground_state": {"method": "r²SCAN+rVV10", "program": "dft", "energy_above_hull_meV_per_atom": 6, "band_gap_eV": 0.0, "band_gap_with_spin_orbit_eV": 0.0, "magnetic_order": "ferromagnetic"}, "notes_on_the_results": {"notes": ["It is a half-metal in HSE06: the minority spin has a gap of 2.19 eV, with the Fermi level about 1.9 eV above the gap's lower edge.", "HSE06's state is the lower of two that were found with the d or f orbitals filled differently, by 12 meV per atom.", "In r²SCAN+rVV10 it is a half-metal too.", "The remaining notes are on the crystal's structure and ground state.", "The ground state's moments on protactinium and plutonium are the spins alone, without the orbital moments that spin–orbit coupling brings. The real moments on protactinium and plutonium, and their order, may be quite different, and in many such metals they vanish."], "on_the_method": {"known_error": "In our tests HSE06 and r²SCAN disagreed on which magnets are half-metals, as on Co₂MnSi and Co₂FeSi, and we have no test of one spin's gap against measurement."}}, "run_times": {"this_property": ["HSE06 single point with band energies, 2 runs (8 atoms, 54 k-points, bands at 10 k-points, spin-polarised): 15 to 28 min each on 16 vCPUs (Intel Xeon).", "PBEsol+U single point, 3 runs (8 atoms, 12 k-points, spin-polarised): 18 s to 2.1 min each on 4 vCPUs (Intel Xeon), summing to 3.2 min.", "PBEsol+U search for the lowest filling of the orbitals (8 atoms, 12 k-points, spin-polarised, light settings): 2.1 min on 4 vCPUs (Intel Xeon).", "Together these used 12 vCPU-hours."]}}